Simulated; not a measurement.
{"series": "Exchange of acac in Ru(acac)3 with a co-reactant, in the gas", "what_changes": "the co-reactant", "about": "These values are gathered from the members' own records, and the series may have further members that aren't given here. A pair of members is compared in the methods that have both. The methods disagree on it if two put it in opposite orders, each by more than any stated margin, and it's otherwise too close to tell if one is within that margin. Signs are counted likewise. A percentage is null where the mean size is within the margin. Agreement between methods doesn't show that they're right.", "quantities": [{"quantity": "the reaction's enthalpy at 298 K, in kJ/mol", "methods_and_checks": ["Single points, in Gaussian bases, on PBE0-D3(BJ) structures, with shared vibrational and spin–orbit terms. CCSD(T) is in a triple-zeta basis, with MP2's correction to quadruple zeta. A member may never have been made. The check that follows covers only the members that are marked as within it. On 30 measured exchange enthalpies (nearly all the mean, per ligand, of replacing all of a centre's halides, methyls or hydrides with HF or water), ωB97M-V is off by a mean of 5 kJ/mol (11%), and passes the marks that were set beforehand."], "members": [{"member": "H2, which leaves H on the centre and gives H–acac", "ωB97M-V": 100.4, "PBE0-D3(BJ)": 80.9, "r²SCAN-D4": 109.4, "ωB97M(2)": 117.3}, {"member": "HF, which leaves F on the centre and gives H–acac", "ωB97M-V": 123.2, "PBE0-D3(BJ)": 114.1, "r²SCAN-D4": 120.4, "ωB97M(2)": 139.1}, {"member": "NH3, which leaves NH2 on the centre and gives H–acac", "ωB97M-V": 134.1, "PBE0-D3(BJ)": 121.2, "r²SCAN-D4": 137.0, "ωB97M(2)": 141.2}, {"member": "H2O, which leaves OH on the centre and gives H–acac", "ωB97M-V": 144.4, "PBE0-D3(BJ)": 130.9, "r²SCAN-D4": 142.9, "ωB97M(2)": 151.8}], "agreement": {"margin": 4.0, "all methods": {"on_each_member's_sign": {"agree": 4, "disagree": 0}, "on_each_pair's_order": {"agree": 5, "disagree": 0, "too_close_to_tell": 1}}, "PBE0-D3(BJ) against ωB97M-V": {"on_each_member's_sign": {"agree": 4, "disagree": 0}, "on_each_pair's_order": {"agree": 6, "disagree": 0}, "mean_difference": -13.8, "mean_absolute_difference_as_percent_of_the_mean_size": 11.0, "mean_absolute_difference_in_changes_between_members_as_percent_of_their_mean_size": 22.3}, "r²SCAN-D4 against ωB97M-V": {"on_each_member's_sign": {"agree": 4, "disagree": 0}, "on_each_pair's_order": {"agree": 6, "disagree": 0}, "mean_difference": 1.9, "mean_absolute_difference_as_percent_of_the_mean_size": 3.2, "mean_absolute_difference_in_changes_between_members_as_percent_of_their_mean_size": 27.9}, "ωB97M(2) against ωB97M-V": {"on_each_member's_sign": {"agree": 4, "disagree": 0}, "on_each_pair's_order": {"agree": 5, "disagree": 0, "too_close_to_tell": 1}, "mean_difference": 11.8, "mean_absolute_difference_as_percent_of_the_mean_size": 9.4, "mean_absolute_difference_in_changes_between_members_as_percent_of_their_mean_size": 26.5}}}, {"quantity": "the saddle point's enthalpy over the separate reactants at 298 K, in kJ/mol", "methods_and_checks": ["Single points, in Gaussian bases, on PBE0-D3(BJ) structures, with shared vibrational and spin–orbit terms. CCSD(T) is in a triple-zeta basis, with MP2's correction to quadruple zeta. A member may never have been made. The check that follows covers only the members that are marked as within it. A check on 9 measured activation energies (of β-hydride elimination from alkyls of B, Al and Ga, and of the decay of SiH4, Si2H6 and GeH4) missed its marks, as only 5 gave a saddle in PBE0. With ωB97M-V added for such saddles, 9 of the same cases give one, and ωB97M-V is off by a mean of 10 kJ/mol (6.3%), and most on Si2H6, whose saddle lies under its products. Its changes between like molecules are 83% off, and too few are clear for a verdict. Any complex of the two reactants isn't calculated here. Where a Lewis acid meets a base such as NH3 or H2O, the barrier from their complex can be higher by 100 kJ/mol or more."], "members": [{"member": "H2, which leaves H on the centre and gives H–acac", "note": "Oxidative addition followed by reductive elimination, a common path on a centre with d electrons to spare, wasn't searched.", "ωB97M-V": 110.5, "PBE0-D3(BJ)": 93.9, "r²SCAN-D4": 101.5, "ωB97M(2)": 115.0}, {"member": "HF, which leaves F on the centre and gives H–acac", "note": "In enthalpy the saddle lies below the separate products, so parting those takes more than this barrier.", "ωB97M-V": 75.4, "PBE0-D3(BJ)": 79.2, "r²SCAN-D4": 70.9, "ωB97M(2)": 86.2}, {"member": "NH3, which leaves NH2 on the centre and gives H–acac", "note": "In enthalpy the saddle lies below the separate products, so parting those takes more than this barrier. ", "ωB97M-V": 105.0, "PBE0-D3(BJ)": 102.5, "r²SCAN-D4": 109.0, "ωB97M(2)": 111.2}, {"member": "H2O, which leaves OH on the centre and gives H–acac", "note": "In enthalpy the saddle lies below the separate products, so parting those takes more than this barrier.", "ωB97M-V": 87.3, "PBE0-D3(BJ)": 88.2, "r²SCAN-D4": 88.3, "ωB97M(2)": 93.9}], "agreement": {"margin": 4.0, "all methods": {"on_each_member's_sign": {"agree": 4, "disagree": 0}, "on_each_pair's_order": {"agree": 5, "disagree": 1}}, "PBE0-D3(BJ) against ωB97M-V": {"on_each_member's_sign": {"agree": 4, "disagree": 0}, "on_each_pair's_order": {"agree": 5, "disagree": 1}, "mean_difference": -3.6, "mean_absolute_difference_as_percent_of_the_mean_size": 6.3, "mean_absolute_difference_in_changes_between_members_as_percent_of_their_mean_size": 52.5}, "r²SCAN-D4 against ωB97M-V": {"on_each_member's_sign": {"agree": 4, "disagree": 0}, "on_each_pair's_order": {"agree": 5, "disagree": 1}, "mean_difference": -2.12, "mean_absolute_difference_as_percent_of_the_mean_size": 4.9, "mean_absolute_difference_in_changes_between_members_as_percent_of_their_mean_size": 36.2}, "ωB97M(2) against ωB97M-V": {"on_each_member's_sign": {"agree": 4, "disagree": 0}, "on_each_pair's_order": {"agree": 5, "disagree": 0, "too_close_to_tell": 1}, "mean_difference": 7.03, "mean_absolute_difference_as_percent_of_the_mean_size": 7.4, "mean_absolute_difference_in_changes_between_members_as_percent_of_their_mean_size": 15.7}}}]}